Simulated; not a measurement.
{"formula": "UOBr", "space_group": "R-3m", "property": "magnetic ordering temperature, exchange couplings and magnons", "method": {"name": "r²SCAN linear response, with a classical Monte Carlo", "program": "The DFT code and UppASD 6.0.2", "known_error": "Our tests had too few crystals with such spins to give its error, but a weak ferromagnet's temperature can be over ten times too high."}, "notes": ["These values belong to the calculated collinear order, which may well not be the real one, and another order would have others.", "The spins are turned slightly, with all the electrons free to relax, and the energy is mapped on E = −Σ J e·e over pairs of unit vectors, so a positive J favours parallel spins.", "The response is on a k-mesh of 432 points, with 72 empty bands and a smearing of 0.05 eV.", "The Curie–Weiss temperature is much rougher than an ordering temperature, and can have the wrong sign where couplings compete.", "The remaining notes are on the crystal's structure and ground state.", "A partly filled 5f shell has several states in r²SCAN, and a calculation can end in one that is up to 0.1 eV per atom above the lowest, with another gap and another ranking of the magnetic orders.", "The ground state's moments on uranium are the spins alone, without the orbital moments that spin–orbit coupling brings. The real moments on uranium, and their order, may be quite different, or they may vanish.", "r²SCAN+rVV10 can give a metal moments that are too large, or that the real one lacks, and can choose the wrong order."], "caution": "Some of these results are doubtful; see the notes after them.", "values": {"neel_temperature_K": null}, "structure": {"cell": {"a": 3.891, "c": 30.765}, "sites": [["U", "6c", 0, 0, 0.2155], ["O", "6c", 0, 0, 0.1361], ["Br", "6c", 0, 0, 0.3846]], "relaxed_in": "r²SCAN+rVV10", "starting_structure": "a calculated one, made by putting other elements into a structure from the Materials Project or the Crystallography Open Database and relaxing it with the learned potential PET-OMat"}, "ground_state": {"method": "r²SCAN+rVV10", "program": "dft", "energy_above_hull_meV_per_atom": 25, "magnetic_order": "antiferromagnetic"}, "notes_on_the_results": {"notes": ["Because of the f moments of U, none of the figures below is given as a value.", "An oxide or a halide without a gap is often a false metal, whose couplings can be far from the real crystal's.", "In this calculation it is a metal. Its spins are U 2.91 μB, with what they induce around them. Spin–orbit coupling is left out, and the functional describes the f moments of U badly, so what follows may be far from the truth.", "The chief couplings in meV, each with the first atom's number of such neighbours and how their spins lie: U–U −7.6 (3 at 3.75 Å, opposed), +10.1 (6 at 3.89 Å, parallel), −3.6 (3 at 5.41 Å, opposed), −1.5 (6 at 6.66 Å, opposed), −0.06 (3 at 8.53 Å, opposed).", "All of one atom's couplings add up to: U +104 meV. In such a sum each counts as positive where it favours this order. The model fades them out between 7 and 14 Å, and each sum is of the faded ones, though the chief couplings are given whole. In the model, parallel spins lie 42 meV per spin above this order, with the structure held.", "In the model this order is stable against every small turn, so no spiral, canting or other order lies lower.", "In a classical Monte Carlo (UppASD) it orders at 270 K, against 402 K in mean field. In one direction its order has next to no stiffness, since its layers or chains are hardly coupled or since couplings cancel, and a lone layer or chain of such spins never quite orders. So the Monte Carlo's figure is only an estimate: the temperature at which the order spreads across the finite sample that was simulated, or across one of its layers. Whether and where the real crystal orders would depend on its anisotropy and on quantum fluctuations, which are left out. The Curie–Weiss temperature is +77 K.", "Magnons, by UppASD's linear spin-wave theory without anisotropy: their band is 92 meV wide, and long waves travel at 19 km/s in the fastest direction and 4.0 in the slowest. The higher magnons would be broadened by the electrons' spin flips.", "The remaining notes are on the crystal's structure and ground state.", "The crystal lies 25 meV per atom above another structure of this formula, one built by analogy with a form of PuOBr, in space group P4/nmm.", "r²SCAN puts the filled 5f levels of uranium too high and the empty ones too low, which can close a gap. Such salts are usually insulators, so the real crystal may well have a gap.", "Spin–orbit coupling takes the ground state's density of states at the Fermi level from 0.05 to 0.22 per eV per atom."]}, "run_times": {"this_property": ["r²SCAN single point (6 atoms, 121 k-points, spin-polarised, light settings): 13 s on 4 vCPUs (Intel Xeon).", "r²SCAN single point with exchange couplings (6 atoms, 432 k-points, spin-polarised): 5.0 min on 16 vCPUs (Intel Xeon).", "UppASD, classical Heisenberg Monte Carlo temperature scan with the model's ground state and spin waves (2 spins and 175 couplings per cell, supercells of some thousands of spins): 43 s on 16 vCPUs (AMD EPYC).", "Together these used 93 vCPU-minutes."]}}